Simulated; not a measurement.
{"material": "amorphous SiO₂", "defect": "electrons trapped by the film itself, singly and as a closed-shell pair", "method": "These results are calculated by density functional theory, in the hybrid HSE06 unless a key names another functional. The film is modelled by 6 periodic cells, with no surface, which were chosen from 12 for a low energy, a wide gap and few dangling bonds. First the learned potential PET-MAD-S 1.6 quenched them from the melt at about 80 K/ps, with springs to keep hot anions from pairing. r²SCAN then aged each by keeping whichever of over 100 local disturbances lowered it, and r²SCAN+rVV10 relaxed it to zero stress. Plain r²SCAN then relaxed its atoms once more. Each site is one cell, with the deepest trap that was found in it at each charge. A pair can lie elsewhere than a single carrier, or switch several bonds, so U needn't be one trap's. Our plane-wave PAW DFT code relaxed each charge at fixed volume and spin, first in r²SCAN (500 eV) from distorted starts and from the neighbouring charges' structures, and then in HSE06 (450 eV) from the best of those, at the k-point (¼, ¼, ¼), with Γ too for the band edges. Spin–orbit coupling and zero-point motion are left out. Charged cells have Kumagai and Oba's correction, and vertical levels that of Gake et al., both in our own code, with the film's dielectric constants from perturbation theory in r²SCAN, at Γ in one to three of its cells.", "known_error": "In our tests, mostly on vacancies, H and main-group guests in oxides and nitrides, a site's thermodynamic level in HSE06 moved by 0.05 eV in VASP at the same structures (root mean square), by 0.2 in a cell four times as large, and by 0.2 with 60% more starts, which moved a mean of six sites by 0.1. Most hardly moved, and a few by 1 eV or more. Those starts moved HSE06's vertical levels by 0.4 eV, and formation energies in both HSE06 and r²SCAN by 0.2, apart from two sites in Si₃N₄. Where we compared them, HSE06's gaps of such cells lay from about 1.5 eV under measured ones (SiO₂ and AlN) to about 1 over (Nb₂O₅), so whether a level near an edge is in a real film's gap isn't settled.", "check_against_measurements": "In HSE06, eleven vertical levels in amorphous oxides were 0.9 eV from measured absorption, photoemission and detrapping energies (root mean square), which misses our bar of 0.6, though an absorption also has the attraction that these leave out. The error in a change was 1.2 eV, against 2.1 for predicting none. HSE06's thermodynamic levels in two silicate glasses failed against redox potentials in melts: under 80% of pairs were in order, and changes were worse than predicting none. A melt compensates each charge and these cells don't, and the errors follow the defect's charge, by about 1 eV for each unit.", "warnings": ["Some of these results are doubtful; see the notes after them."], "definitions": "A level is the Fermi level at which two relaxed charges are equal in energy, whatever barrier lies between them. A vertical level keeps the atoms of its first charge, and has no attraction between electron and hole. Each method's edges are its own highest filled and lowest empty levels of the same cell with nothing added. They can be tail states, and they and the film's own traps can lie on the miscoordinated atoms that a fast quench leaves. U is the level at which a charge gains an electron less that at which it loses one. A carrier counts as spread if under about half of it lies in a sphere of 15 atoms' volume. So small a cell can't hold a shallow, hydrogen-like state. A state with no unpaired electron is spin-restricted. Each method has its own state of each charge, which is the lowest that it found, except that one with a spread carrier has to be 0.7 eV lower to count. Charges that weren't tried can be lower, as the film itself can trap further carriers. A bond is any contact within 0.45 Å of the covalent radii's sum that no third atom bridges at over 80°. An atom's spin or share is that in its Voronoi cell.", "charges_tried": ["0", "−1", "−2"], "site": "6 of 6", "the_host_cells_atoms_by_number_of_bonds_in_r2scan": {"O": {"2": 72}, "Si": {"4": 36}}, "structure_before_relaxing_made_from_the_r2scan_host": {"lattice_angstrom": [[11.895, -0.315, -0.535], [-0.315, 11.763, -0.245], [-0.535, -0.245, 11.568]], "positions_angstrom": {"O1": [7.01, 2.31, 7.44], "O2": [3.79, 7.68, 5.48], "O3": [6.27, 6.72, 5.61], "O4": [5.13, 6.77, 0.76], "O5": [3.93, 9.84, 2.13], "O6": [6.2, 2.15, 0.77], "O7": [4.77, 0.91, 2.58], "O8": [8.99, 0.63, 6.83], "O9": [10.83, 5.07, 5.82], "O10": [11.4, 1.51, 8.77], "O11": [4.18, 3.23, 3.4], "O12": [0.66, 2.2, 5.0], "O13": [10.05, 10.08, 6.47], "O14": [0.04, 6.63, 8.41], "O15": [2.13, 10.5, 0.28], "O16": [8.41, 5.44, 6.81], "O17": [2.08, 1.24, 6.97], "O18": [3.14, 10.77, 6.29], "O19": [2.69, 3.73, 0.5], "O20": [10.22, 3.77, 8.01], "O21": [8.09, 3.7, -0.16], "O22": [11.34, 9.87, 0.41], "O23": [8.19, 1.07, -0.55], "O24": [7.39, 6.51, 1.95], "O25": [7.14, 1.1, 5.07], "O26": [2.71, 5.65, 10.67], "O27": [1.07, 5.8, 0.58], "O28": [11.13, 7.71, 5.82], "O29": [10.66, 0.18, 4.89], "O30": [2.34, 1.82, 2.39], "O31": [4.39, 5.68, 4.0], "O32": [10.57, 6.44, 10.13], "O33": [2.72, 7.92, 7.86], "O34": [10.15, 0.17, 10.63], "O35": [3.76, 1.35, 0.21], "O36": [8.92, 3.07, 5.81], "O37": [5.31, 3.92, 5.64], "O38": [3.78, 5.61, 7.1], "O39": [8.96, 4.37, 2.26], "O40": [5.44, 11.28, 0.52], "O41": [9.53, -0.34, 1.28], "O42": [0.64, 4.11, 9.96], "O43": [2.88, 8.02, 0.55], "O44": [6.59, 4.36, 3.34], "O45": [10.07, 8.13, 8.19], "O46": [5.7, 10.63, 5.77], "O47": [10.46, 4.79, 0.2], "O48": [4.04, 7.93, 10.1], "O49": [5.84, 2.22, 9.77], "O50": [2.49, 10.02, 9.41], "O51": [0.55, 3.34, 7.46], "O52": [8.44, 6.0, 4.28], "O53": [2.68, 3.6, 5.96], "O54": [6.37, 9.0, 1.28], "O55": [4.45, 3.1, 7.88], "O56": [3.46, 1.0, 4.77], "O57": [0.42, 8.62, 10.13], "O58": [10.0, 2.28, 0.91], "O59": [5.52, 7.82, 3.32], "O60": [1.1, 1.72, 0.12], "O61": [11.25, 7.17, 1.14], "O62": [8.12, 10.59, 4.76], "O63": [6.15, 10.86, 3.13], "O64": [8.51, 7.96, 6.07], "O65": [1.36, 9.08, 2.39], "O66": [5.13, 0.51, 7.88], "O67": [4.7, 9.65, 8.07], "O68": [0.16, 11.23, 9.79], "O69": [-0.16, 0.5, 3.05], "O70": [0.94, 11.39, 4.85], "O71": [10.65, 9.41, 2.6], "O72": [1.41, 6.48, 6.14], "Si73": [6.69, 2.12, 11.11], "Si74": [2.58, 0.16, 5.86], "Si75": [11.22, 7.31, 8.96], "Si76": [-0.22, 8.99, 2.05], "Si77": [2.59, 9.38, 1.37], "Si78": [11.45, 6.03, 0.0], "Si79": [4.05, 4.07, 6.67], "Si80": [5.48, 10.26, 1.8], "Si81": [9.93, 8.48, 6.62], "Si82": [5.12, 0.99, 1.01], "Si83": [1.14, 10.05, 10.3], "Si84": [6.65, 11.24, 4.6], "Si85": [9.39, 3.79, 0.82], "Si86": [8.01, 1.81, 6.27], "Si87": [10.57, 10.74, 1.59], "Si88": [7.88, 6.53, 5.71], "Si89": [9.61, 0.86, 0.18], "Si90": [4.62, 10.83, 6.95], "Si91": [1.51, 4.69, 11.2], "Si92": [9.32, 11.23, 5.64], "Si93": [5.01, 7.03, 4.63], "Si94": [6.11, 7.49, 1.82], "Si95": [2.91, 6.91, 6.63], "Si96": [7.85, 5.31, 2.94], "Si97": [2.47, 2.16, 0.8], "Si98": [-0.25, 3.35, 8.85], "Si99": [0.13, 0.71, 4.62], "Si100": [1.46, 2.62, 6.36], "Si101": [9.59, 4.33, 6.61], "Si102": [5.17, 4.27, 4.07], "Si103": [5.61, 2.02, 8.21], "Si104": [-0.3, 0.79, 10.53], "Si105": [3.52, 8.88, 8.88], "Si106": [3.64, 1.73, 3.36], "Si107": [3.45, 6.96, 11.27], "Si108": [-0.07, 6.61, 6.78]}}, "gap_in_hse06_ev": 7.48, "gap_in_r2scan_ev": 6.37, "levels": [{"charges": "0/−1", "above_valence_edge_in_hse06_ev": 7.43, "below_conduction_edge_in_hse06_ev": 0.05, "above_valence_edge_in_r2scan_ev": 6.47}, {"charges": "−1/−2", "above_valence_edge_in_hse06_ev": 6.76, "below_conduction_edge_in_hse06_ev": 0.72, "above_valence_edge_in_r2scan_ev": 5.88}, {"charges": "0/−2", "above_valence_edge_in_hse06_ev": 7.1, "below_conduction_edge_in_hse06_ev": 0.38, "above_valence_edge_in_r2scan_ev": 6.18}], "vertical_levels": [{"from_charge": "−1", "to_charge": "0", "above_valence_edge_in_hse06_ev": 4.7, "below_conduction_edge_in_hse06_ev": 2.78}, {"from_charge": "−2", "to_charge": "−1", "above_valence_edge_in_hse06_ev": 5.03, "below_conduction_edge_in_hse06_ev": 2.45}], "u_by_charge_in_hse06_ev": {"−1": -0.67}, "states_in_hse06": [{"charge": "0", "unpaired_electrons": 0, "lowest_of_the_charges_tried_at_fermi_levels": "below 7.10 eV", "unpaired_electrons_tried_in_either_method": [0], "starts": {"HSE06": 1, "r²SCAN": 6}, "largest_force_ev_per_angstrom": 0.008}, {"charge": "−1", "unpaired_electrons": 1, "carriers": "bound", "correction_included_in_hse06_ev": 0.44, "atoms_with_most_spin": [{"atom": "Si87", "spin": 0.61, "bonds": "O at 1.71, O at 1.72, O at 1.72, O at 1.88 Å"}, {"atom": "O71", "spin": 0.12, "bonds": "Si at 1.60, Si at 1.88 Å"}], "other_minima": [{"uncorrected_energy_over_this_in_hse06_ev": 0.55, "unpaired_electrons": 1}, {"uncorrected_energy_over_this_in_hse06_ev": 0.62, "unpaired_electrons": 1}, {"uncorrected_energy_over_this_in_hse06_ev": 1.02, "unpaired_electrons": 1}], "unpaired_electrons_tried_in_either_method": [1], "starts": {"HSE06": 6, "r²SCAN": 15}, "largest_force_ev_per_angstrom": 0.039, "relaxed_positions_of_atoms_that_moved_over_0.15_angstrom": {"O5": [3.97, 9.94, 2.01], "O6": [6.38, 2.2, 0.7], "O7": [4.94, 1.06, 2.58], "O8": [8.88, 0.63, 6.96], "O13": [9.77, 10.01, 6.85], "O19": [2.85, 3.68, 0.4], "O21": [8.22, 3.79, -0.22], "O22": [11.01, 9.69, 0.73], "O23": [8.33, 1.19, -0.74], "O27": [1.18, 5.67, 0.66], "O28": [11.04, 7.77, 6.01], "O29": [10.87, 0.05, 5.4], "O30": [2.43, 1.71, 2.27], "O32": [10.7, 6.4, 10.32], "O35": [3.95, 1.33, 0.17], "O40": [5.64, 11.34, 0.57], "O41": [9.38, -0.34, 1.19], "O45": [9.89, 7.91, 8.35], "O47": [10.58, 4.79, 0.4], "O49": [5.9, 2.39, 9.73], "O60": [1.28, 1.71, -0.03], "O61": [11.51, 7.09, 1.36], "O64": [8.4, 7.88, 6.15], "O69": [-0.6, 0.31, 3.32], "O71": [10.88, 9.17, 3.05], "Si73": [6.82, 2.21, 11.02], "Si76": [-0.18, 8.97, 2.32], "Si78": [11.6, 6.0, 0.19], "Si81": [9.78, 8.41, 6.82], "Si82": [5.31, 1.05, 1.01], "Si87": [10.07, 10.45, 1.95], "Si92": [9.29, 11.2, 5.88], "Si97": [2.62, 2.11, 0.7], "Si99": [0.04, 0.56, 4.75]}}, {"charge": "−2", "unpaired_electrons": 0, "carriers": "bound", "lowest_of_the_charges_tried_at_fermi_levels": "above 7.10 eV", "correction_included_in_hse06_ev": 1.53, "trapped_pairs": [{"what": "a pair of electrons", "mainly_on": [{"atom": "Si76", "share": 0.66, "bonds": "O at 1.73, O at 1.73, O at 1.75 Å"}]}], "unpaired_electrons_tried_in_either_method": [0], "starts": {"HSE06": 1, "r²SCAN": 30}, "largest_force_ev_per_angstrom": 0.016, "relaxed_positions_of_atoms_that_moved_over_0.15_angstrom": {"O5": [4.01, 9.67, 2.19], "O7": [4.63, 0.81, 2.49], "O8": [9.09, 0.73, 6.7], "O10": [11.57, 1.56, 8.55], "O12": [0.68, 2.09, 4.82], "O15": [2.36, 10.41, 0.36], "O19": [2.84, 3.72, 0.21], "O22": [11.87, 10.45, -0.27], "O26": [2.81, 5.71, 10.57], "O27": [1.04, 5.61, 0.28], "O29": [10.63, 0.09, 4.66], "O30": [2.36, 2.01, 2.23], "O32": [10.43, 6.31, 10.06], "O34": [10.08, 0.53, 10.31], "O41": [9.9, -0.45, 0.95], "O42": [0.9, 4.13, 9.59], "O43": [2.86, 7.87, 0.68], "O48": [3.97, 8.06, 10.18], "O50": [2.15, 9.93, 9.52], "O51": [0.45, 3.37, 7.14], "O54": [6.48, 9.01, 1.39], "O56": [3.32, 0.99, 4.64], "O57": [0.2, 8.6, 10.32], "O60": [1.08, 1.85, -0.02], "O61": [11.47, 7.03, 1.05], "O67": [4.51, 9.81, 8.21], "O68": [0.17, 11.32, 9.67], "O69": [0.08, 0.34, 2.86], "O71": [10.79, 9.31, 1.97], "Si76": [-0.09, 8.31, 2.99], "Si77": [2.59, 9.27, 1.48], "Si82": [5.04, 0.87, 0.94], "Si83": [0.76, 10.11, 10.66], "Si87": [11.04, 10.61, 1.08], "Si91": [1.61, 4.68, 10.94], "Si97": [2.49, 2.2, 0.62], "Si98": [-0.16, 3.39, 8.63], "Si99": [0.14, 0.58, 4.43], "Si100": [1.44, 2.59, 6.17], "Si104": [-0.28, 0.88, 10.37], "Si105": [3.3, 8.99, 9.0]}}], "notes_on_the_results": {"warnings": ["HSE06 often shares a hole between two O in silica, as at five of our six sites of Al there, where spin resonance finds it on one."]}}